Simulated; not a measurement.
{"formula": "LaZnSbO", "space_group": "P4/nmm", "property": "relaxed structure and formation energy", "method": {"name": "r²SCAN", "program": "dft", "known_error": "On compounds other than oxides and halides in our tests, it missed measured formation enthalpies by 0.06 eV per atom and volumes by 1.6% on average. Its competing phases and elements may have used any of our builds. Put on one zero, their energies agreed within 0.13 meV per atom in nine of ten, but about one magnetic run in fifty ended in another state."}, "notes": ["A learned potential took the relaxation's first steps, and DFT finished it. No distortion of lower symmetry was looked for, except any that an order of spins or orbitals brings, so the crystal may be unstable against one.", "The hull is built from a list of measured and predicted phases of these elements, in the same method. Most of those were relaxed by a learned potential and then loosely by DFT, which in a few left the potential's cell as it was.", "Our list of phases has no other structure of this formula, so none was compared.", "With spin–orbit coupling a gap in r²SCAN is usually too narrow, so it needn't be nearer the real one than the gap without."], "caution": "Some of these results are doubtful; see the notes after them.", "structure": {"origin_choice": 2, "cell": {"a": 4.228, "c": 9.602}, "sites": [["La", "2c", 0.25, 0.25, 0.3796], ["Zn", "2a", 0.75, 0.25, 0], ["Sb", "2c", 0.25, 0.25, 0.8226], ["O", "2b", 0.75, 0.25, 0.5]], "relaxed_in": "r²SCAN", "before_relaxation": {"source": "a calculated one from the Materials Project", "space_group": "P4/nmm", "origin_choice": 2, "cell": {"a": 4.246, "c": 9.666}, "sites": [["La", "2c", 0.25, 0.25, 0.3807], ["Zn", "2a", 0.75, 0.25, 0], ["Sb", "2c", 0.25, 0.25, 0.8198], ["O", "2b", 0.75, 0.25, 0.5]]}}, "values": {"formation_energy_eV_per_atom": -1.945, "energy_above_hull_meV_per_atom": 0, "cohesive_energy_eV_per_atom": 4.64, "band_gap_eV": 0.2, "gap_is_direct": true, "least_direct_gap_eV": 0.2, "density_g_per_cm3": 6.62, "volume_Å3_per_atom": 21.45, "magnetic_order": "none", "formation_energy_with_spin_orbit_eV_per_atom": -1.945, "band_gap_with_spin_orbit_eV": 0.0, "states_at_fermi_level_with_spin_orbit_per_eV_per_atom": 0.004, "dimensions_of_bonding": 3, "is_polar": false, "nearest_neighbours_Å": {"La–O": 2.41, "Zn–Sb": 2.71}, "neighbours": {"La": "4 O at 2.41 Å, 4 Sb at 3.56 Å and 4 La at 3.78 Å [1 more Sb at 4.25 Å]", "Zn": "4 Sb at 2.71 Å and 4 Zn at 2.99 Å", "Sb": "4 Zn at 2.71 Å and 4 La at 3.56 Å [1 more La at 4.25 Å]", "O": "4 La at 2.41 Å [OLa₄ tetrahedron, angles 103 to 123°]"}, "lowest_mixture_of_other_formulas": [{"formula": "La2SbO2", "space_group": "Cmce", "share_of_atoms": 0.625, "formation_energy_eV_per_atom": -2.971, "structure_is_from": "our own calculations"}, {"formula": "ZnSb2", "space_group": "P2_1/c", "share_of_atoms": 0.188, "formation_energy_eV_per_atom": -0.097, "structure_is_by_analogy": true}, {"formula": "Zn", "share_of_atoms": 0.188}], "energy_above_that_mixture_meV_per_atom": -70}, "notes_on_the_results": {"notes": ["The values with spin–orbit coupling rest on a further run, with no atom moved. All the others leave it out. The states at the Fermi level that it has with the coupling are averaged over about 0.1 eV, and the mesh of k-points doesn't resolve so few.", "With a gap as narrow as this crystal's, r²SCAN can put the wrong valley lowest, as it does in Ge.", "Through its 4 O, La shares edges with 4 La, and corners with 4 La (La–O–La 123°). That count leaves out Zn and Sb.", "The formation energy is relative to double hcp La, hcp Zn, rhombohedral Sb and O₂ molecules.", "The relaxed crystal is itself among the listed phases, one from the Materials Project, and the Materials Project or the COD lists a sample in its space group.", "No moments survive from a start with parallel spins.", "The band gap is direct, at Γ.", "With spin–orbit coupling any gap is at most 0.02 eV.", "In r²SCAN, a gap as narrow as this crystal's is often half the real one, or less."]}, "run_times": {"relaxation_and_ground_state": ["r²SCAN single point, 5 runs (8 atoms): from 7 s (72 k-points, light settings) to 12 s (256 k-points) on 4 vCPUs, summing to 47 s.", "r²SCAN relaxation (8 atoms, 100 k-points, 5 steps): 12 s on 4 vCPUs (AMD EPYC).", "r²SCAN single point with band energies, 3 runs (8 atoms, 128 k-points): from 7 s (bands at 3 k-points) to 18 s (bands at 91 k-points) on 4 vCPUs, summing to 33 s.", "r²SCAN+SOC single point with band energies (8 atoms, 72 k-points, bands at 8 k-points): 21 s on 4 vCPUs (AMD EPYC).", "r²SCAN+SOC single point with density of states (8 atoms, 147 k-points, 1,176-point k-mesh for the density of states): 73 s on 16 vCPUs (AMD EPYC).", "Together these used 27 vCPU-minutes."]}}